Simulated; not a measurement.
{"formula": "LaMg2NbN4", "space_group": "Pmn2_1", "property": "point defect", "of": {"defect": "Mg on La's site"}, "method": {"name": "HSE06 supercell at one k-point, with the atoms held where r²SCAN left them after a search in PBEsol, and corrected for its size", "program": "VASP 6.6.1, with our DFT code for the band gap and the permittivities, and pydefect 0.10.1 for the correction", "known_error": "This sort of defect wasn't checked systematically, but donors' levels deeper than 0.1 eV were 0.3 eV from measured ones on average, and anion vacancies' 0.5 eV; it binds localised holes less deeply than our study in r²SCAN, by up to 2 eV in the widest gaps."}, "notes": ["Charges from +1 to −1 were calculated, in a supercell of 64 atoms whose images lie 10.9 Å apart. There, at one mean-value k-point, away from Γ, VASP relaxed ten defect structures with PBEsol, and then, with r²SCAN, the best at each charge that the defect held. A relaxation stops, often at its first step in the second functional, once it is predicted to gain under 4 meV more in the first or 8 meV in the second, and that gain is counted. One that runs out of steps may have up to 50 meV left. The size correction (after Kumagai and Oba) uses a static permittivity of 11.6 to 15.5 by axis.", "Only the nearest neighbours are listed, so longer bonds may be left out.", "The remaining notes are on the crystal's structure and ground state.", "The gap in r²SCAN is typically 20 to 30% too narrow, by our tests."], "caution": "Some of these results are doubtful; see the notes after them.", "structure": {"cell": {"a": 7.4, "b": 5.938, "c": 5.465}, "sites": [["La", "2a", 0, 0.1776, 0], ["Mg", "4b", 0.2493, 0.3316, 0.4846], ["Nb", "2a", 0, 0.8056, 0.4797], ["N", "2a", 0, 0.1352, 0.5322], ["N", "2a", 0, 0.786, 0.1245], ["N", "4b", 0.2162, 0.6608, 0.6055]], "relaxed_in": "r²SCAN", "starting_structure": "a calculated one from the Alexandria database"}, "values": {"host_band_gap_eV": 3.5, "stable_charges": [0, -1], "further_charges_may_be_stable": true, "transition_levels": [{"charges": "0/-1", "above_valence_band_eV": null, "below_conduction_band_eV": null}]}, "ground_state": {"method": "r²SCAN", "program": "our DFT code", "energy_above_hull_meV_per_atom": 10, "magnetic_order": "none"}, "notes_on_the_results": {"notes": ["VASP then ran HSE06 on two of the defect's structures and on the perfect cell, with the atoms held. Those are the states that were stable in r²SCAN or might become so, and the hybrid hasn't tested any other charge. The valence-band top is the perfect cell's highest level, moved by r²SCAN's step from its k-point to the true top, and the gap of 3.5 eV is HSE06's by our DFT code.", "As the Fermi level rises through the gap, the defect's charge goes from 0 to −1. (0/−1) isn't settled: at a charge of 0, the study in r²SCAN, with self-interaction taken out, traps its hole, and the hybrid binds it less than that study does, and by under 0.6 eV if at all, on a structure from that study. It isn't known whether the defect can turn positive.", "Counting from the valence-band top, the study from r²SCAN's energies, in the same gap, has (0/−1) at 0.35 eV. That study's energy at a charge of 0 isn't plain r²SCAN's, whose self-interaction tends to spread a carrier. The trapped hole's energy is taken from its orbital, as calculated in the same structure without that carrier.", "At a charge of −1, it has 4 N at 2.17 to 2.35 Å, where La had 4 N at 2.38 to 2.57 Å.", "With self-interaction taken out, the study in r²SCAN traps a hole 0.35 eV from the valence-band top, at a charge of 0. Methods can differ by half an eV or more on such a carrier, even on one structure.", "Much of the conduction-band bottom lies on La, whose 4f levels r²SCAN misplaces, so the defect's levels are less sure than usual.", "These further numbers aren't settled. A state at a charge of 0 isn't counted, since a carrier is bound less than in r²SCAN with its self-interaction taken out. If it is counted, then by HSE06's own states, at 0 and −1, (0/−1) lies 0.25 eV above the valence-band top.", "No starting structure put a second hole into the first one's distortion, so a state with two may lie lower than any here, which would deepen its level or add one.", "HSE06 often makes so wide a gap too narrow, by a few tenths of an eV or, in the widest, by over 2 eV, so levels may lie further from one edge or both than is given, and one just inside the true gap may be missed."]}, "run_times": {"this_property": ["Our DFT code, r²SCAN single point (16 atoms, 36 k-points): 10 s on 4 vCPUs (AMD EPYC).", "Our DFT code, HSE06 single point with band energies (16 atoms, 54 k-points, bands at 2 k-points): 1.7 min on 16 vCPUs (Intel Xeon).", "Our DFT code, r²SCAN single point with band energies (16 atoms, 72 k-points, bands at 4 k-points): 28 s on 4 vCPUs (Intel Xeon).", "Our DFT code, r²SCAN DFPT Γ-point phonons, permittivity and Born charges with their ground state (16 atoms, 36 k-points, further k-points of its own for the field's response): 41 s on 16 vCPUs (Intel Xeon).", "pydefect, finite-size charge corrections, 18 runs: 2 to 3 s each on 4 vCPUs, summing to 45 s.", "Its runs, timed or not, include those on the perfect crystal, and the semilocal search for the defect's structures."]}}